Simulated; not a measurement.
{"formula": "Sc3Pt4", "space_group": "R-3", "property": "plasma frequency and Fermi velocity", "method": {"name": "r²SCAN", "program": "The DFT code and BoltzTraP2 26.3.1", "known_error": "In our tests on 28 metals, its plasma frequencies missed the measured ones by 13% in the median and were mostly too high, most of all in the magnets Fe and FeSn, at 1.7 and 2.6 times the measured."}, "notes": ["BoltzTraP2 interpolated the bands from 1128 irreducible k-points. The sums over the Fermi surface are at 300 K, without spin–orbit coupling. The plasma frequency is Drude's, unscreened. All electrons are taken to have one mean free path λ, which isn't calculated. Correlations that make electrons heavier are left out."], "structure": {"cell": {"a": 12.363, "c": 5.536}, "sites": [["Sc", "18f", 0.0416, 0.2147, 0.2309], ["Pt", "3a", 0, 0, 0], ["Pt", "3b", 0, 0, 0.5], ["Pt", "18f", 0.0486, 0.2626, 0.7156]], "relaxed_in": "r²SCAN", "starting_structure": "a calculated one from the Alexandria database"}, "values": {"plasma_frequency_eV": 3.07, "rms_fermi_velocity_1e5_m_per_s": 4.04, "resistivity_times_mean_free_path_1e-16_ohm_m2": 22.6, "lowest_plasma_frequency_eV": 2.98, "highest_plasma_frequency_eV": 3.11, "resistivity_times_mean_free_path_along_best_axis_1e-16_ohm_m2": 22.5, "resistivity_times_mean_free_path_along_worst_axis_1e-16_ohm_m2": 22.9}, "ground_state": {"method": "r²SCAN", "program": "dft", "energy_above_hull_meV_per_atom": 4, "magnetic_order": "none"}, "notes_on_the_results": {"notes": ["The plasma frequency is 3.11 eV in the ab plane and 2.98 along c, with a root mean square of 3.07. On their own k-mesh, these sums have 0.39 states per eV and atom at the Fermi level.", "The resistivity times λ is 22.5 × 10⁻¹⁶ Ω m² in the ab plane and 22.9 along c, with a harmonic mean of 22.6."]}, "run_times": {"this_property": ["r²SCAN single point with band energies, 8 runs (14 atoms, 200 k-points): from 14 s (bands at 62 k-points) to 38 s (bands at 320 k-points) on 16 vCPUs (AMD EPYC), summing to 3.9 min.", "BoltzTraP2, band interpolation and Boltzmann transport, 4 runs (14 atoms, 7 bands): from 4 s (62 irreducible k-points) to 10 s (1,128 irreducible k-points) on 4 vCPUs (AMD EPYC), summing to 24 s.", "Together these used 65 vCPU-minutes."]}}